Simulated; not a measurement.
{"formula": "Ce2Ni7", "space_group": "P6_3/mmc", "property": "relaxed structure and formation energy", "method": {"name": "r²SCAN", "program": "dft", "known_error": "On magnetic metals in our tests, it missed measured formation enthalpies by 0.08 eV per atom and volumes by 2% on average. Its competing phases and elements may have used any of our builds. Put on one zero, their energies agreed within 0.13 meV per atom in nine of ten, but about one magnetic run in fifty ended in another state."}, "notes": ["A learned potential took the relaxation's first steps, and DFT finished it. No distortion of lower symmetry was looked for, except any that an order of spins or orbitals brings, so the crystal may be unstable against one.", "The hull is built from a list of measured and predicted phases of these elements, in the same method. Most of those were relaxed by a learned potential and then loosely by DFT, which in a few left the potential's cell as it was.", "In our tests the cohesive energies of 22 transition metals missed by 0.4 eV per atom on average, and a compound carries its elements' errors in proportion.", "The states at the Fermi level are averaged over about 0.1 eV.", "A label such as Ce1 counts that element's sites, in the structure's order.", "The formation energy is relative to fcc Ce and ferromagnetic fcc Ni.", "r²SCAN leaves the 4f electron of trivalent Ce at the Fermi level, which can make an insulator a metal. A partly filled 4f shell has several states in r²SCAN, and a calculation can end in one that is up to 0.1 eV per atom above the lowest.", "The moment on Ce is the spin alone, without the orbital moment, which opposes the spin and is usually larger."], "caution": "Some of these results are doubtful; see the notes after them.", "structure": {"cell": {"a": 4.885, "c": 24.245}, "sites": [["Ce", "4f", "1/3", "2/3", 0.0301], ["Ce", "4f", "1/3", "2/3", 0.1747], ["Ni", "2a", 0, 0, 0], ["Ni", "4e", 0, 0, 0.168], ["Ni", "4f", "1/3", "2/3", 0.6678], ["Ni", "6h", 0.8336, 0.6672, 0.25], ["Ni", "12k", 0.1666, 0.3332, 0.5858]], "relaxed_in": "r²SCAN", "before_relaxation": {"source": "a calculated one from the Materials Project", "space_group": "P6_3/mmc", "cell": {"a": 4.909, "c": 24.463}, "sites": [["Ce", "4f", "1/3", "2/3", 0.0307], ["Ce", "4f", "1/3", "2/3", 0.1747], ["Ni", "2a", 0, 0, 0], ["Ni", "4e", 0, 0, 0.1676], ["Ni", "4f", "1/3", "2/3", 0.6674], ["Ni", "6h", 0.8337, 0.6674, 0.25], ["Ni", "12k", 0.1669, 0.3338, 0.5851]]}}, "values": {"formation_energy_eV_per_atom": -0.321, "energy_above_hull_meV_per_atom": 0, "cohesive_energy_eV_per_atom": 4.82, "band_gap_eV": 0.0, "states_at_fermi_level_per_eV_per_atom": 1.12, "unenhanced_sommerfeld_coefficient_mJ_per_K2_per_mol_of_atoms": 2.63, "density_g_per_cm3": 9.16, "volume_Å3_per_atom": 13.92, "magnetic_order": "ferrimagnetic", "kind_of_order_is_decided_in_this_method": false, "net_moment_μB_per_formula_unit": 0.41, "dimensions_of_bonding": 3, "is_polar": false, "nearest_neighbours_Å": {"Ni–Ni": 2.44, "Ce–Ni": 2.79}, "neighbours": {"Ce1": "12 Ni (6 at 2.79, 3 at 2.91 and 3 at 3.15 Å) and 4 Ce (3 at 3.18 and 1 at 3.50 Å)", "Ce2": "18 Ni (6 at 2.83, 6 at 3.05 and 6 at 3.26 Å) and 2 Ce at 3.50 and 3.65 Å", "Ni1": "6 Ni at 2.51 Å and 6 Ce at 2.91 Å [icosahedron]", "Ni2 and Ni3": "9 Ni (6 at 2.44 and 3 at 2.82 Å) and 3 Ce at 2.83 Å", "Ni4": "8 Ni (6 at 2.44 and 2 at 2.45 Å) and 4 Ce at 3.05 Å [icosahedron]", "Ni5": "7 Ni (6 at 2.44 and 1 at 2.51 Å) and 5 Ce (2 at 2.79, 1 at 3.15 and 2 at 3.26 Å) [icosahedron]"}, "lowest_mixture_of_other_formulas": [{"formula": "Ce5Ni19", "space_group": "R-3m", "share_of_atoms": 0.667, "formation_energy_eV_per_atom": -0.317, "structure_is_by_analogy": true}, {"formula": "CeNi3", "space_group": "P6_3/mmc", "share_of_atoms": 0.333, "formation_energy_eV_per_atom": -0.329, "structure_is_from": "the Materials Project"}], "energy_above_that_mixture_meV_per_atom": 0}, "measured": ["Measured at an unlisted temperature: a = 4.935 Å and c = 24.572 Å (Filinchuk et al., Inorganic Chemistry, 2007; COD 4307821). The relaxed volume is 3.3% smaller. Only the cell is compared, since that entry's coordinates are uncertain.", "Measured: saturation moment per atom 0.0289 μB.", "Measured: saturation moment per atom 0.0289 μB (probably not fully saturated).", "Measured: volume 14.37 Å³/atom (diffraction).", "Measured: volume 14.39 Å³/atom (diffraction)."], "notes_on_the_results": {"notes": ["Another structure of this formula, one built by analogy with a form of Gd₂Ni₇, in space group R-3m, lies 1 meV per atom above the crystal, which counts as a tie, and has nearly the same volume.", "The relaxed crystal is itself among the listed phases, one from the Materials Project, and the Materials Project or the COD lists a sample in its space group.", "The magnetic order is undecided, since the lowest states are too close to rank with confidence. DFT often gives a metal weak moments that the real one lacks, so this one's may not be real."]}, "run_times": {"relaxation_and_ground_state": ["The learned potential PET-OMat, first guess at the structure, which DFT may not use (36 atoms): 12 s on 4 vCPUs (AMD EPYC).", "r²SCAN single point (36 atoms, 25 k-points, spin-polarised): 7.2 min on 4 vCPUs (Intel Xeon).", "r²SCAN relaxation, 2 runs (36 atoms, 128 k-points): 44 s (5 steps) and 1.8 min (spin-polarised, 4 steps) on 16 vCPUs (Intel Xeon).", "r²SCAN single point, 92 runs: from 26 s (36 atoms, 128 k-points, light settings) to 11 min (36 atoms, 128 k-points, spin-polarised, light settings) on 16 vCPUs, summing to 4.8 h.", "r²SCAN single point with band energies (36 atoms, 200 k-points, bands at 66 k-points, spin-polarised): 2.8 min on 16 vCPUs (Intel Xeon).", "Together these used 79 vCPU-hours."]}}